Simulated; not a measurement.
{"formula": "Fe2RuGa", "space_group": "F-43m", "property": "magnetocrystalline anisotropy and orbital moments", "method": {"name": "r²SCAN with spin–orbit coupling, by second variation with a local stand-in for r²SCAN's exchange–correlation kernel in the spins' response", "program": "dft", "known_error": "We haven't tested its orbital moments against measurements."}, "notes": ["Orbital moments are means over a site's atoms, within atomic spheres, in second variation, and positive where parallel to the atom's spin.", "The finest k-mesh has 729 points, with 42 empty bands and a smearing of 0.1 eV.", "An element's sites are numbered as they come in the structure.", "The remaining notes are on the crystal's structure and ground state.", "r²SCAN puts the magnetic metals Cr, Fe and Co too low in energy beside many of their compounds, so one that has been made can seem unstable, most of all where that element is among its competing phases.", "r²SCAN can give a metal moments that are too large, or that the real one lacks, and can choose the wrong order."], "values": {"anisotropy_constant_MJ_per_m3": null, "spin_magnetisation_T": 1.37, "orbital_moments_μB": {"spins along a": {"Fe1": 0.082, "Fe2": 0.046, "Ru": 0.017, "Ga": 0.003}}}, "structure": {"cell": {"a": 5.893}, "sites": [["Fe", "4a", 0, 0, 0], ["Fe", "4c", 0.25, 0.25, 0.25], ["Ru", "4b", 0.5, 0.5, 0.5], ["Ga", "4d", 0.75, 0.75, 0.75]], "relaxed_in": "r²SCAN", "starting_structure": "a calculated one from the Open Quantum Materials Database"}, "ground_state": {"method": "r²SCAN", "program": "dft", "energy_above_hull_meV_per_atom": 43, "magnetic_order": "ferromagnetic"}, "notes_on_the_results": {"notes": ["Spin–orbit coupling is added to the collinear state by second variation. In r²SCAN the spin moments within atomic spheres are Fe1 2.77, Fe2 2.91, Ru 0.64, Ga −0.06 μB.", "The crystal and its order are cubic, so to second order in the coupling no direction is favoured. The fourth-order constant that is left isn't calculated. In a metal it is usually some hundredths of a MJ/m³, but can be much more where an atom has a large orbital moment."]}, "run_times": {"this_property": ["r²SCAN single point with force-theorem magnetic anisotropy (4 atoms, 9×9×9 k-mesh, spin-polarised): 23 s on 4 vCPUs (AMD EPYC)."]}}